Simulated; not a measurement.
{"series": "Core levels of the products of the adsorption of EtCOOH on the bare (100) faces of cubic nitrides and carbides", "what_changes": "the compound", "about": "These values are gathered from the members' own records, and the series may have further members that aren't given here. A pair of members is compared in the methods that have both. The methods disagree on it if two put it in opposite orders, each by more than any stated margin, and it's otherwise too close to tell if one is within that margin. Signs are counted likewise. A percentage is null where the mean size is within the margin. Agreement between methods doesn't show that they're right.", "quantities": [{"quantity": "O 1s binding energy from the Fermi level, in eV", "methods_and_checks": ["Plane-wave PAW DFT in VASP 6.6.1, as the difference of total energies with and without a core hole, corrected on a surface for the hole's periodic images. Each functional takes the same structure, which r²SCAN+rVV10 in our DFT code relaxed, mostly from a learned potential's proposal. Each element's binding energies are tied to one measured line, so the functionals' agreement on their size shows little, and it's their changes between members that test them. The runs have a frozen core, and on our test molecules r²SCAN's 2p shifts of Al, Si, P and S were on average 6 to 7% larger than all-electron PySCF's, by up to 0.6 eV, and some metals' were off by as large a share or more. A small shift whose initial- and final-state parts nearly cancel can be off by a larger one. A member with unlike atoms of an element gives the sort that its note names. Unless the quantity names an element, that atom can be of another element from one member to the next, as the one that binds comes first. Outside metals each face has its own zero, its vacuum level, so a change of binding energy between faces includes that of their potentials, and spectra wouldn't show it as it stands. Members can differ in their site and coverage, and their own records have the known errors."], "members": [{"member": "bare TiN(100)", "note": "1s of O in C3H5O2, bonded to C, and to Ti of the surface; its sort is unchecked against measurements", "r²SCAN": 532.04, "RPBE": 531.87, "PBEsol": 531.97}, {"member": "bare cubic TaN(100), distorted", "note": "1s of O in C3H5O2, bonded to C, and to Ta of the surface; its own record has a doubt; its sort is unchecked against measurements. Here the slab is probably too thin or too distorted, so Ta's lines may be off by 0.8 eV, which can be most of a shift, and others are less sure.", "r²SCAN": 532.52, "RPBE": 532.38, "PBEsol": 532.49}], "agreement": {"margin": 0.1, "all methods": {"on_each_member's_sign": {"agree": 2, "disagree": 0}, "on_each_pair's_order": {"agree": 1, "disagree": 0}}, "RPBE against r²SCAN": {"on_each_member's_sign": {"agree": 2, "disagree": 0}, "on_each_pair's_order": {"agree": 1, "disagree": 0}, "mean_difference": -0.155, "mean_absolute_difference_as_percent_of_the_mean_size": 0.0, "mean_absolute_difference_in_changes_between_members_as_percent_of_their_mean_size": 6.2}, "PBEsol against r²SCAN": {"on_each_member's_sign": {"agree": 2, "disagree": 0}, "on_each_pair's_order": {"agree": 1, "disagree": 0}, "mean_difference": -0.05, "mean_absolute_difference_as_percent_of_the_mean_size": 0.0, "mean_absolute_difference_in_changes_between_members_as_percent_of_their_mean_size": 8.3}}}, {"quantity": "shift from free EtCOOH's O bonded to C, in eV", "methods_and_checks": ["Plane-wave PAW DFT in VASP 6.6.1, as the difference of total energies with and without a core hole, corrected on a surface for the hole's periodic images. Each functional takes the same structure, which r²SCAN+rVV10 in our DFT code relaxed, mostly from a learned potential's proposal. Each element's binding energies are tied to one measured line, so the functionals' agreement on their size shows little, and it's their changes between members that test them. The runs have a frozen core, and on our test molecules r²SCAN's 2p shifts of Al, Si, P and S were on average 6 to 7% larger than all-electron PySCF's, by up to 0.6 eV, and some metals' were off by as large a share or more. A small shift whose initial- and final-state parts nearly cancel can be off by a larger one. A member with unlike atoms of an element gives the sort that its note names. Unless the quantity names an element, that atom can be of another element from one member to the next, as the one that binds comes first. Outside metals each face has its own zero, its vacuum level, so a change of binding energy between faces includes that of their potentials, and spectra wouldn't show it as it stands. Members can differ in their site and coverage, and their own records have the known errors."], "members": [{"member": "bare TiN(100)", "note": "1s of O in C3H5O2, bonded to C, and to Ti of the surface; counted from free EtCOOH's O bonded to C; its sort is unchecked against measurements", "r²SCAN": -3.31, "RPBE": -3.45, "PBEsol": -3.25}, {"member": "bare cubic TaN(100), distorted", "note": "1s of O in C3H5O2, bonded to C, and to Ta of the surface; counted from free EtCOOH's O bonded to C; its own record has a doubt; its sort is unchecked against measurements. Here the slab is probably too thin or too distorted, so Ta's lines may be off by 0.8 eV, which can be most of a shift, and others are less sure.", "r²SCAN": -2.26, "RPBE": -2.38, "PBEsol": -2.15}], "agreement": {"margin": 0.1, "all methods": {"on_each_member's_sign": {"agree": 2, "disagree": 0}, "on_each_pair's_order": {"agree": 1, "disagree": 0}}, "RPBE against r²SCAN": {"on_each_member's_sign": {"agree": 2, "disagree": 0}, "on_each_pair's_order": {"agree": 1, "disagree": 0}, "mean_difference": -0.13, "mean_absolute_difference_as_percent_of_the_mean_size": 4.7, "mean_absolute_difference_in_changes_between_members_as_percent_of_their_mean_size": 1.9}, "PBEsol against r²SCAN": {"on_each_member's_sign": {"agree": 2, "disagree": 0}, "on_each_pair's_order": {"agree": 1, "disagree": 0}, "mean_difference": 0.085, "mean_absolute_difference_as_percent_of_the_mean_size": 3.1, "mean_absolute_difference_in_changes_between_members_as_percent_of_their_mean_size": 4.8}}}, {"quantity": "C 1s binding energy from the Fermi level, in eV", "methods_and_checks": ["Plane-wave PAW DFT in VASP 6.6.1, as the difference of total energies with and without a core hole, corrected on a surface for the hole's periodic images. Each functional takes the same structure, which r²SCAN+rVV10 in our DFT code relaxed, mostly from a learned potential's proposal. Each element's binding energies are tied to one measured line, so the functionals' agreement on their size shows little, and it's their changes between members that test them. The runs have a frozen core, and on our test molecules r²SCAN's 2p shifts of Al, Si, P and S were on average 6 to 7% larger than all-electron PySCF's, by up to 0.6 eV, and some metals' were off by as large a share or more. A small shift whose initial- and final-state parts nearly cancel can be off by a larger one. A member with unlike atoms of an element gives the sort that its note names. Unless the quantity names an element, that atom can be of another element from one member to the next, as the one that binds comes first. Outside metals each face has its own zero, its vacuum level, so a change of binding energy between faces includes that of their potentials, and spectra wouldn't show it as it stands. Members can differ in their site and coverage, and their own records have the known errors."], "members": [{"member": "bare TiN(100)", "note": "1s of C in C3H5O2, bonded to 2 O and C; its sort is unchecked against measurements", "r²SCAN": 287.6, "RPBE": 287.35, "PBEsol": 287.49}, {"member": "bare cubic TaN(100), distorted", "note": "1s of C in C3H5O2, bonded to 2 O and C; its own record has a doubt; its sort is unchecked against measurements. Here the slab is probably too thin or too distorted, so Ta's lines may be off by 0.8 eV, which can be most of a shift, and others are less sure.", "r²SCAN": 287.63, "RPBE": 287.39, "PBEsol": 287.54}], "agreement": {"margin": 0.1, "all methods": {"on_each_member's_sign": {"agree": 2, "disagree": 0}, "on_each_pair's_order": {"agree": 0, "disagree": 0, "too_close_to_tell": 1}}, "RPBE against r²SCAN": {"on_each_member's_sign": {"agree": 2, "disagree": 0}, "on_each_pair's_order": {"agree": 0, "disagree": 0, "too_close_to_tell": 1}, "mean_difference": -0.245, "mean_absolute_difference_as_percent_of_the_mean_size": 0.1, "mean_absolute_difference_in_changes_between_members_as_percent_of_their_mean_size": null}, "PBEsol against r²SCAN": {"on_each_member's_sign": {"agree": 2, "disagree": 0}, "on_each_pair's_order": {"agree": 0, "disagree": 0, "too_close_to_tell": 1}, "mean_difference": -0.1, "mean_absolute_difference_as_percent_of_the_mean_size": 0.0, "mean_absolute_difference_in_changes_between_members_as_percent_of_their_mean_size": null}}}, {"quantity": "shift from free EtCOOH's C bonded to 2 O and C, in eV", "methods_and_checks": ["Plane-wave PAW DFT in VASP 6.6.1, as the difference of total energies with and without a core hole, corrected on a surface for the hole's periodic images. Each functional takes the same structure, which r²SCAN+rVV10 in our DFT code relaxed, mostly from a learned potential's proposal. Each element's binding energies are tied to one measured line, so the functionals' agreement on their size shows little, and it's their changes between members that test them. The runs have a frozen core, and on our test molecules r²SCAN's 2p shifts of Al, Si, P and S were on average 6 to 7% larger than all-electron PySCF's, by up to 0.6 eV, and some metals' were off by as large a share or more. A small shift whose initial- and final-state parts nearly cancel can be off by a larger one. A member with unlike atoms of an element gives the sort that its note names. Unless the quantity names an element, that atom can be of another element from one member to the next, as the one that binds comes first. Outside metals each face has its own zero, its vacuum level, so a change of binding energy between faces includes that of their potentials, and spectra wouldn't show it as it stands. Members can differ in their site and coverage, and their own records have the known errors."], "members": [{"member": "bare TiN(100)", "note": "1s of C in C3H5O2, bonded to 2 O and C; counted from free EtCOOH's C bonded to 2 O and C; its sort is unchecked against measurements", "r²SCAN": -4.66, "RPBE": -4.7, "PBEsol": -4.48}, {"member": "bare cubic TaN(100), distorted", "note": "1s of C in C3H5O2, bonded to 2 O and C; counted from free EtCOOH's C bonded to 2 O and C; its own record has a doubt; its sort is unchecked against measurements. Here the slab is probably too thin or too distorted, so Ta's lines may be off by 0.8 eV, which can be most of a shift, and others are less sure.", "r²SCAN": -4.06, "RPBE": -4.11, "PBEsol": -3.84}], "agreement": {"margin": 0.1, "all methods": {"on_each_member's_sign": {"agree": 2, "disagree": 0}, "on_each_pair's_order": {"agree": 1, "disagree": 0}}, "RPBE against r²SCAN": {"on_each_member's_sign": {"agree": 2, "disagree": 0}, "on_each_pair's_order": {"agree": 1, "disagree": 0}, "mean_difference": -0.045, "mean_absolute_difference_as_percent_of_the_mean_size": 1.0, "mean_absolute_difference_in_changes_between_members_as_percent_of_their_mean_size": 1.7}, "PBEsol against r²SCAN": {"on_each_member's_sign": {"agree": 2, "disagree": 0}, "on_each_pair's_order": {"agree": 1, "disagree": 0}, "mean_difference": 0.2, "mean_absolute_difference_as_percent_of_the_mean_size": 4.6, "mean_absolute_difference_in_changes_between_members_as_percent_of_their_mean_size": 6.7}}}, {"quantity": "shift from free EtCOOH's C bonded to 2 H and 2 C, in eV", "methods_and_checks": ["Plane-wave PAW DFT in VASP 6.6.1, as the difference of total energies with and without a core hole, corrected on a surface for the hole's periodic images. Each functional takes the same structure, which r²SCAN+rVV10 in our DFT code relaxed, mostly from a learned potential's proposal. Each element's binding energies are tied to one measured line, so the functionals' agreement on their size shows little, and it's their changes between members that test them. The runs have a frozen core, and on our test molecules r²SCAN's 2p shifts of Al, Si, P and S were on average 6 to 7% larger than all-electron PySCF's, by up to 0.6 eV, and some metals' were off by as large a share or more. A small shift whose initial- and final-state parts nearly cancel can be off by a larger one. A member with unlike atoms of an element gives the sort that its note names. Unless the quantity names an element, that atom can be of another element from one member to the next, as the one that binds comes first. Outside metals each face has its own zero, its vacuum level, so a change of binding energy between faces includes that of their potentials, and spectra wouldn't show it as it stands. Members can differ in their site and coverage, and their own records have the known errors."], "members": [{"member": "bare TiN(100)", "note": "1s of C in C3H5O2, bonded to 2 H and 2 C; counted from free EtCOOH's C bonded to 2 H and 2 C; its own record has a doubt; its sort is unchecked against measurements. With a hole in every cell the work function is under 2 eV, so the species probably draws too many electrons.", "r²SCAN": -2.46, "RPBE": -2.59, "PBEsol": -2.45}, {"member": "bare cubic TaN(100), distorted", "note": "1s of C in C3H5O2, bonded to 2 H and 2 C; counted from free EtCOOH's C bonded to 2 H and 2 C; its own record has a doubt; its sort is unchecked against measurements. Here the slab is probably too thin or too distorted, so Ta's lines may be off by 0.8 eV, which can be most of a shift, and others are less sure. With a hole in every cell the work function is under 2 eV, so the species probably draws too many electrons.", "r²SCAN": -1.76, "RPBE": -1.84, "PBEsol": -1.71}], "agreement": {"margin": 0.1, "all methods": {"on_each_member's_sign": {"agree": 2, "disagree": 0}, "on_each_pair's_order": {"agree": 1, "disagree": 0}}, "RPBE against r²SCAN": {"on_each_member's_sign": {"agree": 2, "disagree": 0}, "on_each_pair's_order": {"agree": 1, "disagree": 0}, "mean_difference": -0.105, "mean_absolute_difference_as_percent_of_the_mean_size": 5.0, "mean_absolute_difference_in_changes_between_members_as_percent_of_their_mean_size": 7.1}, "PBEsol against r²SCAN": {"on_each_member's_sign": {"agree": 2, "disagree": 0}, "on_each_pair's_order": {"agree": 1, "disagree": 0}, "mean_difference": 0.03, "mean_absolute_difference_as_percent_of_the_mean_size": 1.4, "mean_absolute_difference_in_changes_between_members_as_percent_of_their_mean_size": 5.7}}}, {"quantity": "shift from free EtCOOH's C bonded to 3 H and C, in eV", "methods_and_checks": ["Plane-wave PAW DFT in VASP 6.6.1, as the difference of total energies with and without a core hole, corrected on a surface for the hole's periodic images. Each functional takes the same structure, which r²SCAN+rVV10 in our DFT code relaxed, mostly from a learned potential's proposal. Each element's binding energies are tied to one measured line, so the functionals' agreement on their size shows little, and it's their changes between members that test them. The runs have a frozen core, and on our test molecules r²SCAN's 2p shifts of Al, Si, P and S were on average 6 to 7% larger than all-electron PySCF's, by up to 0.6 eV, and some metals' were off by as large a share or more. A small shift whose initial- and final-state parts nearly cancel can be off by a larger one. A member with unlike atoms of an element gives the sort that its note names. Unless the quantity names an element, that atom can be of another element from one member to the next, as the one that binds comes first. Outside metals each face has its own zero, its vacuum level, so a change of binding energy between faces includes that of their potentials, and spectra wouldn't show it as it stands. Members can differ in their site and coverage, and their own records have the known errors."], "members": [{"member": "bare TiN(100)", "note": "1s of C in C3H5O2, bonded to 3 H and C; counted from free EtCOOH's C bonded to 3 H and C; its own record has a doubt; its sort is unchecked against measurements. With a hole in every cell the work function is under 2 eV, so the species probably draws too many electrons.", "r²SCAN": -1.97, "RPBE": -2.2, "PBEsol": -1.99}, {"member": "bare cubic TaN(100), distorted", "note": "1s of C in C3H5O2, bonded to 3 H and C; counted from free EtCOOH's C bonded to 3 H and C; its own record has a doubt; its sort is unchecked against measurements. Here the slab is probably too thin or too distorted, so Ta's lines may be off by 0.8 eV, which can be most of a shift, and others are less sure. With a hole in every cell the work function is under 2 eV, so the species probably draws too many electrons.", "r²SCAN": -1.29, "RPBE": -1.48, "PBEsol": -1.28}], "agreement": {"margin": 0.1, "all methods": {"on_each_member's_sign": {"agree": 2, "disagree": 0}, "on_each_pair's_order": {"agree": 1, "disagree": 0}}, "RPBE against r²SCAN": {"on_each_member's_sign": {"agree": 2, "disagree": 0}, "on_each_pair's_order": {"agree": 1, "disagree": 0}, "mean_difference": -0.21, "mean_absolute_difference_as_percent_of_the_mean_size": 12.9, "mean_absolute_difference_in_changes_between_members_as_percent_of_their_mean_size": 5.9}, "PBEsol against r²SCAN": {"on_each_member's_sign": {"agree": 2, "disagree": 0}, "on_each_pair's_order": {"agree": 1, "disagree": 0}, "mean_difference": -0.005, "mean_absolute_difference_as_percent_of_the_mean_size": 0.9, "mean_absolute_difference_in_changes_between_members_as_percent_of_their_mean_size": 4.4}}}, {"quantity": "shift from the substrate's own line, of a surface atom that the species has changed, in eV", "methods_and_checks": ["Plane-wave PAW DFT in VASP 6.6.1, as the difference of total energies with and without a core hole, corrected on a surface for the hole's periodic images. Each functional takes the same structure, which r²SCAN+rVV10 in our DFT code relaxed, mostly from a learned potential's proposal. Each element's binding energies are tied to one measured line, so the functionals' agreement on their size shows little, and it's their changes between members that test them. The runs have a frozen core, and on our test molecules r²SCAN's 2p shifts of Al, Si, P and S were on average 6 to 7% larger than all-electron PySCF's, by up to 0.6 eV, and some metals' were off by as large a share or more. A small shift whose initial- and final-state parts nearly cancel can be off by a larger one. A member with unlike atoms of an element gives the sort that its note names. Unless the quantity names an element, that atom can be of another element from one member to the next, as the one that binds comes first. Outside metals each face has its own zero, its vacuum level, so a change of binding energy between faces includes that of their potentials, and spectra wouldn't show it as it stands. Members can differ in their site and coverage, and their own records have the known errors."], "members": [{"member": "bare TiN(100)", "note": "2p3/2 of surface Ti bonded to 5 N, and to O of the species; its sort is unchecked against measurements", "r²SCAN": 0.41, "RPBE": 0.34, "PBEsol": 0.33}, {"member": "bare cubic TaN(100), distorted", "note": "4f7/2 of surface Ta bonded to 5 N, and to O of the species; its own record has a doubt; its sort is unchecked against measurements. Here the slab is probably too thin or too distorted, so Ta's lines may be off by 0.8 eV, which can be most of a shift, and others are less sure.", "r²SCAN": -0.09, "RPBE": -0.12, "PBEsol": -0.13}], "agreement": {"margin": 0.1, "all methods": {"on_each_member's_sign": {"agree": 1, "disagree": 0, "too_close_to_tell": 1}, "on_each_pair's_order": {"agree": 1, "disagree": 0}}, "RPBE against r²SCAN": {"on_each_member's_sign": {"agree": 1, "disagree": 0, "too_close_to_tell": 1}, "on_each_pair's_order": {"agree": 1, "disagree": 0}, "mean_difference": -0.05, "mean_absolute_difference_as_percent_of_the_mean_size": 20.0, "mean_absolute_difference_in_changes_between_members_as_percent_of_their_mean_size": 8.0}, "PBEsol against r²SCAN": {"on_each_member's_sign": {"agree": 1, "disagree": 0, "too_close_to_tell": 1}, "on_each_pair's_order": {"agree": 1, "disagree": 0}, "mean_difference": -0.06, "mean_absolute_difference_as_percent_of_the_mean_size": 24.0, "mean_absolute_difference_in_changes_between_members_as_percent_of_their_mean_size": 8.0}}}]}